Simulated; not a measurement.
{"formula": "PrNiGa2", "space_group": "Cmmm", "property": "phonon-limited electrical resistivity", "method": {"name": "Harmonic phonons and their coupling to the electrons by linear response in r²SCAN, without spin–orbit coupling, and then the Boltzmann equation, whose result our own script scales to the converged plasma energy", "program": "our DFT code", "known_error": "In our tests it gave 0.35 to 1.6 times the measured resistivities of 37 compounds, and typically 0.85 times, but no crystal in those tests has 4f moments."}, "notes": ["The mesh of phonons stands for a supercell 13 Å wide. The electrons' smearing of 0.4 eV, with which the phonons were calculated, can hide a weak charge-density wave. For the sums over the Fermi surface, the phonons and their coupling were interpolated onto a much denser mesh.", "The resistivity that is given without an axis is the inverse of the conductivity's mean over directions, the mean free path is a mean too, and the plasma energy a root mean square.", "The 4f moments of Pr, which would scatter the carriers too, are left out.", "In our tests on 20 superconductors, λ in r²SCAN was typically 1.5 times the value inferred from experiment.", "The remaining notes are on the crystal's structure and ground state.", "Pr is calculated as trivalent, with its 4f electrons held in the core, so their moment and levels are left out. Its PAW file is pslibrary's, regenerated with an added f projector that was set by agreement with VASP."], "caution": "Some of these results are doubtful; see the notes after them.", "values": {"resistivity_300K_microohm_cm": 38, "resistivity_by_axis_300K_microohm_cm": {"a": 28, "b": 140, "c": 29}, "resistivity_rise_300K_percent_per_K": 0.35, "resistivity_77K_microohm_cm": 7.5, "resistivity_of_8nm_wire_along_best_of_three_axes_300K_microohm_cm": 35, "current_weighted_mean_free_path_300K_nm": 3.8, "drude_lifetime_300K_fs": 6.5, "electronic_thermal_conductivity_by_wiedemann_franz_300K_W_per_m_K": 19, "plasma_energy_eV": 4.4, "plasma_energy_by_axis_eV": {"a": 5.0, "b": 2.3, "c": 5.4}, "root_mean_square_fermi_speed_1e6_m_per_s": 0.49, "states_of_both_spins_at_fermi_level_per_eV_per_atom": 0.59, "electron_phonon_coupling_lambda": 0.64, "transport_electron_phonon_coupling": 0.7, "phonon_energy_below_which_half_of_the_transport_coupling_lies_meV": 12, "phonon_energy_below_which_half_of_the_resistivity_at_77K_lies_meV": 10}, "structure": {"cell": {"a": 4.2, "b": 17.452, "c": 4.185}, "sites": [["Pr", "4i", 0, 0.3581, 0], ["Ni", "4j", 0, 0.0719, 0.5], ["Ga", "2a", 0, 0, 0], ["Ga", "2c", 0.5, 0, 0.5], ["Ga", "4j", 0, 0.209, 0.5]], "relaxed_in": "r²SCAN", "starting_structure": "a calculated one from the Materials Project"}, "ground_state": {"method": "r²SCAN", "program": "our DFT code", "energy_above_hull_meV_per_atom": 0, "magnetic_order_without_4f_moments": "none"}, "notes_on_the_results": {"notes": ["In μΩ cm, the resistivity is 1207 times the transport coupling, λ_tr, over the square of the plasma energy in eV, times 0.98 for how fully 300 K excites the phonons, and times 0.91 for the rest: the current favours the states that scatter least, and the bands change within kT of the Fermi level. The rise with temperature and the value at 77 K are by Ziman's formula, which at 77 K lay 10 to 80% above the full Boltzmann equation in our tests.", "The wire is a square one along c, the best of three directions at right angles, whose walls scatter every electron diffusely. Wires in other directions may differ: in our two tests on cubic metals, they gave up to 7% more in NiAl, and about twice as much in ReO₃.", "The mean free path isn't scaled to the converged plasma energy, and its convergence with the mesh for the Fermi surface wasn't checked. With an eighth of the points on the mesh for the Fermi surface, the resistivity comes out within 1%, and the wire's differs by 1%. The full mesh's density of states is within 3% of the converged one. The phonons' own mesh wasn't refined. The phonons were calculated directly at none of the wavevectors that would double the primitive cell, so an instability there could be missed.", "The remaining notes are on the crystal's structure and ground state.", "Learned potentials relaxed some other structures of this formula and put them higher, and DFT didn't calculate them, so one may still be lower."]}, "run_times": {"this_property": ["Our DFT code, r²SCAN single point, 2 runs (8 atoms): 9 s (64 k-points) and 30 s (540 k-points) on 4 vCPUs (Intel Xeon).", "Our DFT code, r²SCAN relaxation (8 atoms, 280 k-points, 2 steps): 9 s on 16 vCPUs (Intel Xeon).", "Our DFT code, r²SCAN DFPT electron–phonon coupling with its ground state, Boltzmann resistivity and Eliashberg equations (8 atoms, 405 k-points, 15-point q-mesh, 7,680-point fine k- and q-mesh): 38 min on 60 vCPUs (Intel Xeon).", "Together these used 38 vCPU-hours."]}}